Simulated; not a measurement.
{"formula": "Y3Rh2PdSn3", "space_group": "P-62m", "property": "electric field gradients and quadrupole couplings", "method": {"name": "r²SCAN", "program": "our DFT code", "known_error": "In our tests on 74 crystals, 83 quadrupole couplings of various elements lay typically 10% from the measured ones, and within 25% four times in five, though small ones can be far off."}, "notes": ["The gradients are for atoms at rest. Vzz is the tensor's principal value of largest size. A coupling is the size of eQVzz/h, for the isotope's tabulated quadrupole moment Q (Stone, IAEA, INDC(NDS)-0833, 2021).", "Spin–orbit coupling is left out, which can move the gradients at and beside Sn. In our tests it moved some heavy elements' by next to nothing, and Bi's in Bi₂Se₃ by over half.", "The gradient at Pd is what is left of large parts that cancel. In our repeats of gradients over 0.3 × 10²¹ V/m² that passed our other checks, our DFT code's and VASP's sizes differed by over a quarter at 3 of 36 sites of Pd and 12 of 55 of Pt."], "caution": "Some of these results are doubtful; see the notes after them.", "structure": {"cell": {"a": 7.597, "c": 3.81}, "sites": [["Y", "3f", 0.405, 0, 0], ["Rh", "2d", "1/3", "2/3", 0.5], ["Pd", "1a", 0, 0, 0], ["Sn", "3g", 0.7328, 0, 0.5]], "relaxed_in": "r²SCAN", "starting_structure": "a calculated one from the Open Quantum Materials Database"}, "values": {"sites": {"Y": {"Vzz_1e21_V_per_m2": 3.86, "asymmetry": 0.39}, "Rh": {"Vzz_1e21_V_per_m2": 17.7, "asymmetry": 0.0}, "Pd": {"Vzz_1e21_V_per_m2": 6.51, "asymmetry": 0.0, "Vzz_axis": "along c", "isotope": "105Pd", "quadrupole_coupling_size_MHz": 104, "highest_NQR_line_MHz": 31.2}, "Sn": {"Vzz_1e21_V_per_m2": -13.8, "asymmetry": 0.19}}}, "ground_state": {"method": "r²SCAN", "program": "our DFT code", "energy_above_hull_meV_per_atom": 22, "magnetic_order": "none"}, "notes_on_the_results": {"notes": ["At Pd, a coarser mesh of k-points changes the gradient by 5%.", "By Löwdin's projections, Pd's d orbitals hold 9.29 electrons, and dxy + dx²−y² − (dxz + dyz)/2 − dz² is +0.06, with z along the axis of Vzz. These counts move charge from anions to cations, so they compare only between sites with like neighbours, and to about 0.03 electron. A positive imbalance makes Vzz more positive, but uneven p orbitals, which aren't counted, often outweigh it.", "At Y, Rh and Sn, a coarser mesh of k-points may change the gradient by up to a quarter, or by 0.04 × 10²¹ V/m² where it is small."]}, "run_times": {"this_property": ["Our DFT code, r²SCAN single point with electric field gradients (9 atoms, 2,541 k-points): 18 s on 16 vCPUs (AMD EPYC).", "Our DFT code, r²SCAN single point with electric field gradients (9 atoms, 1,377 k-points): 35 s on 4 vCPUs (AMD EPYC).", "Our DFT code, r²SCAN single point (9 atoms, 637 k-points): 34 s on 4 vCPUs (AMD EPYC).", "Together these used 9.4 vCPU-minutes."]}}